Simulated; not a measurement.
{"formula": "MoN", "space_group": "Pnma", "property": "surface energy and work function", "of": {"face": "(1 0 0)", "termination": "N, with 2 Mo at 1.31 Å beneath it as cut"}, "method": {"name": "r²SCAN on a slab", "program": "dft", "known_error": "In our r²SCAN tests, work functions were 0.2 eV too low on average and up to 0.7 (37 faces of 16 crystals), and five elements' mean surface energies within 21% of measurement; compounds' are untested."}, "notes": ["The surface stress is rough: in our test on one face of a metal, it went from 0.8 to 1.9 N/m with the mesh and the thickness.", "The cut parts a slightly buckled plane of atoms, and a face that ends in the whole plane can have very different values.", "The cut breaks 41.9 Mo–N (2.15 to 2.18 Å) and 14.0 Mo–Mo (2.82 Å) bonds per nm², for the two new faces together.", "The slab is bare and stoichiometric. A learned potential (PET-OMat) chose its cut and starting positions, from which r²SCAN relaxed it. A reconstruction may have been missed, and no other thickness was tried.", "The remaining notes are on the crystal's structure and ground state.", "A measured crystal that otherwise matches it is reported with a distortion to a lower symmetry, which the calculated one lacks."], "structure": {"cell": {"a": 5.617, "b": 2.854, "c": 5.018}, "sites": [["Mo", "4c", 0.0022, 0.25, 0.2221], ["N", "4c", 0.2333, 0.25, 0.582]], "relaxed_in": "r²SCAN", "starting_structure": "a guess, made by putting other elements into a known structure and scaling its cell", "slab": {"atoms": 24, "thickness_A": 16.9, "surface_cell": {"a": 2.85, "b": 5.02, "gamma": 90.0}}}, "values": {"surface_energy_J_per_m2": 2.81, "work_function_eV": 5.6, "tensile_surface_stress_averaged_over_directions_N_per_m": 1.7, "outer_atoms_move_out_from_slab_middle_A": {"N": -0.25}}, "measured": ["Measured on MoN (phase not stated): work function 5.33 eV (capacitor top electrode material)."], "ground_state": {"method": "r²SCAN", "program": "dft", "energy_above_hull_meV_per_atom": 30, "magnetic_order": "none"}, "notes_on_the_results": {"notes": ["Another cut of this face gives 2.76 J/m²."]}, "run_times": {"this_property": ["The learned potential PET-OMat, first guess at the structure, which DFT may not use (8 atoms): 11 s on 4 vCPUs (AMD EPYC).", "The learned potential PET-OMat, screening and relaxations of candidate slabs, 4 runs (at most 112 atoms): from 41 s (1 face) to 3.9 min (13 faces) on 16 vCPUs (AMD EPYC), summing to 6.6 min.", "r²SCAN relaxation in a fixed cell, 5 runs (cell with vacuum): from 37 s (24 atoms, 65 k-points, 5 steps) to 1.7 min (48 atoms, 49 k-points, 9 steps) on 16 vCPUs (Intel Xeon), summing to 4.7 min.", "r²SCAN single point, 8 runs: from 5 s (8 atoms, 2,508 k-points) to 99 s (48 atoms, 100 k-points, cell with vacuum) on 16 vCPUs, summing to 5.2 min.", "Together these used 4.4 vCPU-hours.", "These runs were for 5 cuts of its faces together."]}}